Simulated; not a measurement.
{"formula": "NH4NO3", "space_group": "P-42_1m", "property": "refractive index and optical absorption", "method": {"name": "r²SCAN+rVV10 by independent particles, moved to HSE06's gap, without excitons, local fields, phonons or spin–orbit coupling", "program": "dft", "known_error": "In our tests on three crystals of molecules or rare-gas atoms the refractive index was 6 to 9% too high, partly because their relaxed cells are denser than the measured ones."}, "notes": ["Local fields, which are strong in a molecule or a molecular ion, would lower the index most along its bonds, and can halve the birefringence.", "The nitrate ion also absorbs light near 4.1 eV, by an excitation within the ion, which a band gap leaves out (in water at 303 nm: Holliman et al., 2017, Sci. Rep. 7, 11105).", "The onsets rest on HSE06's gap, which is too narrow in such crystals, and leave out excitons, which lower a real edge and so take back much of that error, or reverse it. In our two tests, that gap lay 0.3 and 0.4 eV above the measured edge of absorption.", "The remaining notes are on the crystal's structure and ground state.", "In a crystal of molecules, the gap in r²SCAN+rVV10 was typically 35 to 45% narrower than by G₀W₀ in our tests."], "structure": {"cell": {"a": 5.568, "c": 4.716}, "sites": [["N", "2a", 0, 0, 0], ["N", "2c", 0, 0.5, 0.4553], ["H", "8f", 0.0256, 0.1482, 0.8737], ["O", "2c", 0, 0.5, 0.1923], ["O", "4e", 0.3615, 0.8615, 0.4121]], "relaxed_in": "r²SCAN+rVV10", "starting_structure": "a calculated one from the Materials Project"}, "values": {"refractive_index_at_long_wavelengths": 1.6, "electronic_permittivity": 2.57, "refractive_index_at_589_nm": 1.62, "refractive_index_at_589_nm_by_polarisation": {"across c": 1.57, "along c": 1.73}, "birefringence_at_long_wavelengths": 0.149, "birefringence_at_589_nm": 0.159, "abbe_number": 45, "onset_of_direct_absorption_at_1_per_μm_eV": 5.63, "onset_above_band_gap_eV": 0.45, "onset_of_direct_absorption_at_10_per_μm_eV": 6.85, "direct_absorption_at_589_nm_per_μm": 0, "efficiency_of_an_ideal_solar_cell_0.5_μm_thick_by_direct_absorption_percent": 0.0}, "measured": ["Measured: refractive index 1.585 (tetragonal, at 589 nm, greatest principal value).", "Measured: refractive index 1.509 (tetragonal, stable 84 to 125 C, at 589 nm, in the basal plane)."], "ground_state": {"method": "r²SCAN+rVV10", "program": "dft", "energy_above_hull_meV_per_atom": 209, "magnetic_order": "none"}, "notes_on_the_results": {"notes": ["Every transition is moved up by 1.55 eV, which makes the least direct gap 5.62 eV, as in HSE06. The band gap in HSE06 is 5.19 eV, and without phonons nothing is absorbed between the two.", "The transition across r²SCAN+rVV10's least direct gap, at Z, is forbidden or nearly so: its Kane energy 2|p|²/m is under 0.01 eV. The first transition at that point whose mean Kane energy is 1 eV or more lies 1.46 eV higher.", "The polarisations' onsets lie close together: their spread, from where one reaches 1 per μm to where all do, is 0.02 eV.", "Up to 13 eV, the mean ε₂, smoothed by 0.1 eV, has peaks of 10 at 7.2 eV and 2.2 at 12.3 eV.", "The remaining notes are on the crystal's structure and ground state.", "Another structure of this formula, one from the Materials Project in space group P1, made of separate H₂O and N₂O groups, lies 97 meV per atom below the crystal."]}, "run_times": {"this_property": ["HSE06 single point with band energies (18 atoms, 36 k-points, bands at 6 k-points): 7 s on 16 vCPUs (AMD EPYC).", "r²SCAN+rVV10 single point with independent-particle optics (18 atoms, 108 k-points, 72 bands, k·p interpolation between the k-points): 39 s on 4 vCPUs (Intel Xeon).", "r²SCAN+rVV10 single point with independent-particle optics (18 atoms, 108 k-points, 1 k-point for the optics, 27 empty bands): 24 s on 4 vCPUs (Intel Xeon).", "Together these used 6.1 vCPU-minutes."]}}